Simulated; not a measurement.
{"formula": "RbLaSe2", "space_group": "R-3m", "property": "electric field gradients and quadrupole couplings", "method": {"name": "r²SCAN+rVV10", "program": "dft", "known_error": "In our tests on 74 crystals, 83 quadrupole couplings of various elements lay typically 10% from the measured ones, and within 25% four times in five, though small ones can be far off."}, "notes": ["The gradients are for atoms at rest. Vzz is the tensor's principal value of largest size. A coupling is the size of eQVzz/h, for the isotope's tabulated quadrupole moment Q (Stone, IAEA, INDC(NDS)-0833, 2021).", "The remaining notes are on the crystal's structure and ground state.", "The gap in r²SCAN+rVV10 is typically 20 to 30% too narrow, by our tests."], "values": {"sites": {"Rb": {"Vzz_1e21_V_per_m2": -3.72, "asymmetry": 0.0, "isotope": "87Rb", "quadrupole_coupling_size_MHz": 12.0, "highest_NQR_line_MHz": 6.01}, "La": {"Vzz_1e21_V_per_m2": 4.36, "asymmetry": 0.0, "Vzz_axis": "along c", "isotope": "139La", "quadrupole_coupling_size_MHz": 21.7, "highest_NQR_line_MHz": 4.65}, "Se": {"Vzz_1e21_V_per_m2": 0.54, "asymmetry": 0.0}}}, "structure": {"cell": {"a": 4.44, "c": 23.639}, "sites": [["Rb", "3a", 0, 0, 0], ["La", "3b", 0, 0, 0.5], ["Se", "6c", 0, 0, 0.235]], "relaxed_in": "r²SCAN+rVV10", "starting_structure": "a measured one from the Crystallography Open Database"}, "ground_state": {"method": "r²SCAN+rVV10", "program": "dft", "energy_above_hull_meV_per_atom": 0, "magnetic_order": "none"}, "run_times": {"this_property": ["r²SCAN+rVV10 single point with electric field gradients (4 atoms, 338 k-points): 8 s on 4 vCPUs (AMD EPYC)."]}}